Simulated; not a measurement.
{"formula": "PdUSe3", "space_group": "Pnma", "property": "electric field gradients and quadrupole couplings", "method": {"name": "r²SCAN", "program": "dft", "known_error": "In our tests on 74 crystals, none a known magnet or with a U, 83 quadrupole couplings lay typically 10% from the measured ones, but small ones can be far off, and in four salts with nearly degenerate d orbitals Fe's Mössbauer splittings were mostly 1.6 to 3 times too large."}, "notes": ["The gradients are for atoms at rest. Vzz is the tensor's principal value of largest size. A site's number counts its element's sites in the structure's order.", "Spin–orbit coupling is left out, which can move the gradients at and beside U. In our tests it moved some heavy elements' by next to nothing, and Bi's in Bi₂Se₃ by over half.", "The gradients are those of the magnetic state, whose order, uneven filling of the orbitals or slight distortion can give a site a gradient or an asymmetry that the structure's symmetry forbids. Where it makes a site's atoms differ, the largest is given.", "The remaining notes are on the crystal's structure and ground state.", "A partly filled 5f shell has several states in r²SCAN, and a calculation can end in one that is up to 0.1 eV per atom above the lowest, with another gap and another ranking of the magnetic orders.", "The ground state's moments on uranium are the spins alone, without the orbital moments that spin–orbit coupling brings. The real moments on uranium, and their order, may be quite different, or they may vanish.", "r²SCAN puts the filled 5f levels of uranium too high and the empty ones too low, which can close a gap, and then makes its magnetic order unreliable.", "r²SCAN can give a metal moments that are too large, or that the real one lacks, and can choose the wrong order."], "caution": "Some of these results are doubtful; see the notes after them.", "structure": {"cell": {"a": 8.106, "b": 8.776, "c": 6.373}, "sites": [["Pd", "4a", 0, 0, 0], ["U", "4c", 0.1316, 0.25, 0.4348], ["Se", "4c", 0.4362, 0.25, 0.6666], ["Se", "8d", 0.1541, 0.5564, 0.6712]], "relaxed_in": "r²SCAN", "starting_structure": "a measured one from the Crystallography Open Database"}, "values": {"sites": {"Pd": {"Vzz_1e21_V_per_m2": null}, "U": {"Vzz_1e21_V_per_m2": null}, "Se1": {"Vzz_1e21_V_per_m2": -16.9, "asymmetry": 0.96, "Vzz_axis": "at 86° to its shortest bond (to Pd)"}, "Se2": {"Vzz_1e21_V_per_m2": 19.7, "asymmetry": 0.05, "Vzz_axis": "towards a neighbouring Pd"}}}, "ground_state": {"method": "r²SCAN", "program": "dft", "energy_above_hull_meV_per_atom": 4, "magnetic_order": "ferromagnetic", "kind_of_order_is_decided_in_this_method": false}, "notes_on_the_results": {"notes": ["In 10²¹ V/m², Vzz comes out as −7.36 (asymmetry 0.31) at Pd. That isn't given as a value, since it's what is left of large parts that cancel, on which our codes have disagreed.", "In 10²¹ V/m², Vzz comes out as +12.4 (asymmetry 0.57) at U. That isn't given as a value, since the f shell may be partly filled, and this calculation can't be relied on for which of its orbitals are filled.", "By Löwdin's projections, Se1's p orbital along the axis of Vzz holds 1.53 electrons, and the two across it 1.44 each on average; Se2's p orbital along the axis of Vzz holds 1.39 electrons, and the two across it 1.52 each on average. These counts move charge from anions to cations, so they compare only between sites with like neighbours, and to about 0.03 electron. In our tests an imbalance of under 0.2 electron followed the gradient poorly.", "Where the asymmetry is near 1, Vzz's sign and axis say little.", "The remaining notes are on the crystal's structure and ground state.", "The magnetic order is undecided, since the lowest states are too close to rank with confidence.", "The ground state's bands, in r²SCAN, touch or overlap only slightly, and that functional can close a real gap."]}, "run_times": {"this_property": ["r²SCAN single point with electric field gradients, 2 runs (20 atoms, spin-polarised): 2.4 min (210 k-points) and 3.9 min (420 k-points) on 16 vCPUs (AMD EPYC).", "r²SCAN single point (20 atoms, 192 k-points, spin-polarised): 3.3 min on 16 vCPUs (AMD EPYC).", "Together these used 2.5 vCPU-hours."]}}